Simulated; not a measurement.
{"material": "PtTe₂ on GaS", "family": "stacked monolayers of unlike semiconductors", "design": {"first": "GaS", "second": "PtTe2"}, "what": "The band offsets of one monolayer on another. The barrier for an electron is the second sheet's conduction edge less the first's, and for a hole the first's valence edge less the second's. Where a sheet's two faces are of different elements, the one named last faces the other sheet. A polar sheet's free structure may be given either way up. No sheet's stability was tested. Structures are Cartesian, in Å.", "method": "Each free sheet is relaxed in r²SCAN+rVV10 within its structure type, after a rough relaxation in PBEsol. Its band edges against the vacuum are HSE06's, with r²SCAN's shift by spin–orbit coupling. A slightly strained common cell, relaxed in r²SCAN+rVV10, adds the dipole that joining makes. It stands for a twisted or incommensurate stack, on which the spacing and binding depend. The sheets' mixing of states and screening of each other are left out, as are excitons, and an alloy is one ordered cell. All is in VASP, without spin polarisation.", "check_against_measurements": {"summary": "No barrier for electrons was scored against a measurement in this family. Five between dichalcogenides of Mo, W or Pt were missed by 0.07 eV on average (Baranowski 2017, Li 2021, Catanzaro 2023, Zhao 2024, Zhang 2025). The one that was found for another sheet, from MoS₂ into BN, is converted from two measurements for holes that disagree (Xing 2020, Huberich 2026), and the calculation is 1.3 eV under their mean. The barrier for holes failed its check, mostly through doubtful measurements that it missed by up to 2.8 eV, as from WSe₂ into SnS₂ (Zribi 2019). It was 0.4 to 0.5 eV too small into BN from three dichalcogenides (Ulstrup 2019, Sushko 2020, Magorrian 2022), and 0.4 too large from MoSe₂ into PbI₂ (Xiao 2020). From WS₂ into GaS it is 0.97 eV, against 0.58 for stoichiometric GaS and 0.92 for a sulphur-poor film (Lu 2021). The least change below is a guess from those misses. No binding energy was checked.", "properties": {"barrier for electrons": {"bar": "unchecked", "least_change_taken_as_resolved": "0.6 eV"}}, "failed": {"barrier for holes": "an error in a change of 1.12 eV, against a bar of 0.35 and 1.07 for predicting no change, mostly through three doubtful measurements among nine"}}, "caution": "Some of these results are doubtful; see the notes after them.", "first": {"name": "GaS", "formula": "GaS", "structure_type": "like GaSe, with pairs of bonded cations", "edges_against_the_facing_vacuum_eV": {"r2SCAN": {"valence": -6.477, "conduction": -3.628}, "HSE06": {"valence": -6.811, "conduction": -3.51}, "HSE06_with_spin_orbit_shift": {"valence": -6.807, "conduction": -3.509}}, "edges_in_this_cell's_zone": ["0.34 Å⁻¹ from Γ", "M"], "gap_eV": 3.297, "least_direct_gap_eV": 3.82, "vacuum_rise_from_far_to_facing_side_eV": 0.0, "before_relaxing": {"symbols": ["S", "Ga", "Ga", "S"], "cell": [[3.4958, 0.0, 0.0], [-1.7479, 3.027452, 0.0], [0.0, 0.0, 18.517846]], "positions": [[0.0, 2.018301, 7.0], [0.0, 0.0, 8.038923], [0.0, 0.0, 10.478923], [0.0, 2.018301, 11.517846]]}, "relaxed": {"symbols": ["S", "Ga", "Ga", "S"], "cell": [[3.574396, 0.0, 0.0], [-1.787198, 3.095518, 0.0], [0.0, 0.0, 18.595889]], "positions": [[-0.0, 2.063679, 7.0], [-0.0, 0.0, 8.078039], [-0.0, 0.0, 10.51785], [-0.0, 2.063679, 11.595889]]}}, "second": {"name": "PtTe2", "formula": "PtTe2", "structure_type": "octahedra, like CdI₂", "edges_against_the_facing_vacuum_eV": {"r2SCAN": {"valence": -4.886, "conduction": -4.085}, "HSE06": {"valence": -4.987, "conduction": -3.945}, "HSE06_with_spin_orbit_shift": {"valence": -4.587, "conduction": -3.94}}, "edges_in_this_cell's_zone": ["Γ", "0.79 Å⁻¹ from Γ"], "gap_eV": 0.646, "least_direct_gap_eV": 1.376, "vacuum_rise_from_far_to_facing_side_eV": 0.0, "before_relaxing": {"symbols": ["Te", "Pt", "Te"], "cell": [[3.9182, 0.0, 0.0], [-1.9591, 3.393261, 0.0], [0.0, 0.0, 17.092035]], "positions": [[0.0, 2.262174, 7.0], [0.0, 0.0, 8.546017], [1.9591, 1.131087, 10.092035]]}, "relaxed": {"symbols": ["Te", "Pt", "Te"], "cell": [[3.96068, 0.0, 0.0], [-1.98034, 3.43005, 0.0], [0.0, 0.0, 16.809308]], "positions": [[-0.0, 2.2867, 7.0], [-0.0, 0.0, 8.404654], [1.98034, 1.14335, 9.809308]]}}, "alignment": "type I, with both carriers lowest in PtTe₂", "barriers_from_first_into_second_eV": {"electron": -0.356, "hole": -2.295}, "stack": {"principal_strains": [[-0.0113, -0.0113], [0.0117, 0.0117]], "spacing_A": 3.625, "rigid_binding_meV_per_A2": 12.83, "rise_of_second_sheet_by_the_dipole_eV": 0.076, "before_relaxing": {"symbols": ["S", "Ga", "Ga", "S", "S", "Ga", "Ga", "S", "S", "Ga", "Ga", "S", "S", "Ga", "Ga", "S", "S", "Ga", "Ga", "S", "S", "Ga", "Ga", "S", "S", "Ga", "Ga", "S", "S", "Ga", "Ga", "S", "S", "Ga", "Ga", "S", "Te", "Pt", "Te", "Te", "Pt", "Te", "Te", "Pt", "Te", "Te", "Pt", "Te", "Te", "Pt", "Te", "Te", "Pt", "Te", "Te", "Pt", "Te"], "cell": [[10.601785, 0.0, 0.0], [-5.300892, 9.181415, 0.0], [0.0, 0.0, 24.897197]], "positions": [[0.0, 2.040315, 7.0], [0.0, 0.0, 8.078039], [0.0, 0.0, 10.51785], [0.0, 2.040315, 11.595889], [-1.766964, 5.100787, 7.0], [-1.766964, 3.060472, 8.078039], [-1.766964, 3.060472, 10.51785], [-1.766964, 5.100787, 11.595889], [-3.533928, 8.161258, 7.0], [-3.533928, 6.120944, 8.078039], [-3.533928, 6.120944, 10.51785], [-3.533928, 8.161258, 11.595889], [3.533928, 2.040315, 7.0], [3.533928, 0.0, 8.078039], [3.533928, 0.0, 10.51785], [3.533928, 2.040315, 11.595889], [1.766964, 5.100787, 7.0], [1.766964, 3.060472, 8.078039], [1.766964, 3.060472, 10.51785], [1.766964, 5.100787, 11.595889], [1e-06, 8.161258, 7.0], [0.0, 6.120944, 8.078039], [0.0, 6.120944, 10.51785], [1e-06, 8.161258, 11.595889], [7.067857, 2.040315, 7.0], [7.067856, 0.0, 8.078039], [7.067856, 0.0, 10.51785], [7.067857, 2.040315, 11.595889], [5.300893, 5.100787, 7.0], [5.300893, 3.060472, 8.078039], [5.300893, 3.060472, 10.51785], [5.300893, 5.100787, 11.595889], [3.533929, 8.161258, 7.0], [3.533929, 6.120944, 8.078039], [3.533929, 6.120944, 10.51785], [3.533929, 8.161258, 11.595889], [6.368163, 1.044421, 17.897197], [7.882704, 2.793262, 16.492543], [5.610893, 3.230472, 15.087889], [3.339082, 3.667682, 17.897197], [4.853622, 5.416523, 16.492543], [2.581811, 5.853733, 15.087889], [-2.719081, 8.914205, 17.897197], [4.096352, 1.481631, 16.492543], [1.824541, 1.918841, 15.087889], [0.31, 6.290944, 17.897197], [1.824541, 8.039785, 16.492543], [-0.44727, 8.476995, 15.087889], [-0.44727, 2.356051, 17.897197], [1.067271, 4.104892, 16.492543], [-1.20454, 4.542103, 15.087889], [4.096352, 7.602574, 17.897197], [0.31, 0.17, 16.492543], [8.639974, 0.60721, 15.087889], [7.125433, 4.979313, 17.897197], [-1.961811, 6.728154, 16.492543], [6.368163, 7.165364, 15.087889]]}, "relaxed": {"symbols": ["S", "Ga", "Ga", "S", "S", "Ga", "Ga", "S", "S", "Ga", "Ga", "S", "S", "Ga", "Ga", "S", "S", "Ga", "Ga", "S", "S", "Ga", "Ga", "S", "S", "Ga", "Ga", "S", "S", "Ga", "Ga", "S", "S", "Ga", "Ga", "S", "Te", "Pt", "Te", "Te", "Pt", "Te", "Te", "Pt", "Te", "Te", "Pt", "Te", "Te", "Pt", "Te", "Te", "Pt", "Te", "Te", "Pt", "Te"], "cell": [[10.601785, 0.0, 0.0], [-5.300892, 9.181415, 0.0], [0.0, 0.0, 25.012305]], "positions": [[-0.000203, 2.039213, 7.002237], [-0.000184, 3.6e-05, 8.096679], [-0.000771, 0.000799, 10.529805], [-0.002525, 2.040471, 11.628266], [-1.7681, 5.100465, 7.001927], [-1.768126, 3.058793, 8.09468], [-1.768367, 3.057447, 10.529429], [-1.771381, 5.106254, 11.613807], [-3.534769, 8.162242, 7.002228], [-3.536963, 6.121721, 8.094568], [-3.538527, 6.122301, 10.527499], [-3.530235, 8.166642, 11.621164], [3.535086, 2.041225, 7.0], [3.533401, 0.002194, 8.094387], [3.533131, 0.003651, 10.52696], [3.538971, 2.04067, 11.629122], [1.767334, 5.099958, 7.00169], [1.767891, 3.057804, 8.094814], [1.767436, 3.056575, 10.529794], [1.761757, 5.09627, 11.61972], [0.000412, 8.161442, 7.002024], [-0.000208, 6.120287, 8.094337], [0.000174, 6.119169, 10.522664], [0.004411, 8.157435, 11.609958], [7.066992, 2.040801, 7.000277], [7.069759, 0.001752, 8.094486], [7.071838, 0.002424, 10.527985], [7.067461, 2.040537, 11.629974], [5.300649, 5.099719, 7.000138], [5.301062, 3.06076, 8.096945], [5.301327, 3.060847, 10.532014], [5.299952, 5.101169, 11.630975], [3.53515, 8.161304, 7.002223], [3.53568, 6.120438, 8.094979], [3.536241, 6.120426, 10.529953], [3.535013, 8.157327, 11.626954], [6.367778, 1.045166, 18.010042], [7.882281, 2.792273, 16.627164], [5.608976, 3.230989, 15.243031], [3.339439, 3.668234, 18.012305], [4.853612, 5.416406, 16.629373], [2.587632, 5.856272, 15.248532], [-2.719475, 8.914539, 18.008737], [4.095527, 1.482859, 16.629193], [1.826443, 1.918583, 15.244001], [0.310384, 6.291297, 18.008689], [1.825359, 8.040561, 16.626955], [-0.452131, 8.481584, 15.255953], [-0.446949, 2.356225, 18.007996], [1.067728, 4.104587, 16.627836], [-1.19951, 4.53727, 15.252798], [4.096499, 7.60286, 18.008945], [0.309643, 0.170362, 16.624599], [8.639335, 0.610793, 15.243561], [7.125258, 4.978907, 18.010802], [-1.962571, 6.72793, 16.628147], [6.363618, 7.158548, 15.247258]]}}, "notes_on_the_results": {"warnings": ["One barrier is too near zero for this method to settle the type of alignment."]}, "run_times": ["r²SCAN+rVV10 relaxation of a free sheet in VASP, on 9×9 k-points (4 atoms): 364 s on 16 vCPUs (AMD EPYC).", "r²SCAN and HSE06 bands of a free sheet in VASP, on 18×18 k-points (4 atoms): 616 s on 16 vCPUs (AMD EPYC).", "r²SCAN bands of a free sheet with spin–orbit coupling in VASP, on 36×36 k-points (4 atoms): 1,015 s on 16 vCPUs (AMD EPYC).", "r²SCAN+rVV10 relaxation of a free sheet in VASP, on 8×8 k-points (3 atoms): 242 s on 16 vCPUs (AMD EPYC).", "r²SCAN and HSE06 bands of a free sheet in VASP, on 12×12 k-points (3 atoms): 158 s on 16 vCPUs (Intel Xeon).", "r²SCAN bands of a free sheet with spin–orbit coupling in VASP, on 24×24 k-points (3 atoms): 163 s on 16 vCPUs (Intel Xeon).", "r²SCAN+rVV10 search for the stack's spacing in VASP, on 2×2 k-points (57 atoms): 2,553 s on 16 vCPUs (AMD EPYC).", "r²SCAN+rVV10 relaxation of the stack in VASP, on 2×2 k-points (57 atoms): 2,099 s on 16 vCPUs (AMD EPYC).", "r²SCAN+rVV10 energy and dipole of the stack in VASP, on 2×2 k-points (57 atoms): 716 s on 16 vCPUs (AMD EPYC).", "r²SCAN+rVV10 energy and dipole of the stack's lower sheet in VASP, on 2×2 k-points (36 atoms): 883 s on 16 vCPUs (AMD EPYC).", "r²SCAN+rVV10 energy and dipole of the stack's upper sheet in VASP, on 2×2 k-points (21 atoms): 323 s on 16 vCPUs (AMD EPYC)."]}